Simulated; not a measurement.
{"formula": "C16H14FeN5O3S", "space_group": "P-1", "property": "electric field gradients and quadrupole couplings", "method": {"name": "r²SCAN+rVV10", "program": "dft", "known_error": "In our tests on 74 crystals, none a known magnet or with a U, 83 quadrupole couplings lay typically 10% from the measured ones, but small ones can be far off, and in four salts with nearly degenerate d orbitals Fe's Mössbauer splittings were mostly 1.6 to 3 times too large."}, "notes": ["The gradients are for atoms at rest. Vzz is the tensor's principal value of largest size. A coupling is the size of eQVzz/h, for the isotope's tabulated quadrupole moment Q (Stone, IAEA, INDC(NDS)-0833, 2021). A site's number counts its element's sites in the structure's order.", "The gradients are those of the magnetic state, whose order, uneven filling of the orbitals or slight distortion can give a site a gradient or an asymmetry that the structure's symmetry forbids. Where it makes a site's atoms differ, the largest is given. An NQR line leaves out the hyperfine field of that order, which would split it.", "Our tests had no ²H, and no ¹⁴N in a molecule. Where water or a CH₃, NH₃ or NH₄ group turns, a measured coupling is an average, and can be far smaller.", "The remaining notes are on the crystal's structure and ground state.", "Without a U, the gap in r²SCAN+rVV10 of a compound with moments on an open d shell can be several times too narrow.", "r²SCAN+rVV10 can choose the wrong magnetic order, or give one to a crystal that really has none."], "caution": "Some of these results are doubtful; see the notes after them.", "structure": {"cell": {"a": 8.081, "b": 10.601, "c": 10.795, "alpha": 66.33, "beta": 79.89, "gamma": 89.94}, "sites": [["Fe", "2i", 0.225, 0.2654, 0.4264], ["C", "2i", -0.0102, 0.2059, 0.8181], ["C", "2i", 0.0085, 0.4215, 0.8421], ["C", "2i", 0.0606, 0.6613, 0.2111], ["C", "2i", 0.1104, 0.1573, 0.8994], ["C", "2i", 0.1302, 0.3734, 0.9225], ["C", "2i", 0.1828, 0.2406, 0.9512], ["C", "2i", 0.1971, 0.8477, 0.8209], ["C", "2i", 0.191, 0.7822, 0.733], ["C", "2i", 0.3173, 0.1822, 0.0316], ["C", "2i", 0.3303, 0.8321, 0.8905], ["C", "2i", 0.3176, 0.6988, 0.7154], ["C", "2i", 0.4128, 0.3297, 0.6161], ["C", "2i", 0.4441, 0.1214, 0.6299], ["C", "2i", 0.4589, 0.7504, 0.8711], ["C", "2i", 0.4524, 0.6811, 0.7843], ["C", "2i", 0.4885, 0.7306, 0.2886], ["O", "2i", 0.093, 0.6391, 0.5135], ["O", "2i", 0.163, 0.025, 0.3818], ["O", "2i", 0.3465, 0.0593, 0.0674], ["N", "2i", 0.047, 0.334, 0.4661], ["N", "2i", 0.2033, 0.1194, 0.4034], ["N", "2i", 0.3708, 0.2357, 0.5661], ["N", "2i", 0.4059, 0.2731, 0.0591], ["N", "2i", 0.4705, 0.8618, 0.2815], ["H", "2i", 0.0317, 0.4754, 0.1799], ["H", "2i", 0.0646, 0.8594, 0.2226], ["H", "2i", 0.0971, 0.9116, 0.8352], ["H", "2i", 0.0877, 0.7957, 0.678], ["H", "2i", 0.1527, 0.6215, 0.2764], ["H", "2i", 0.1531, 0.0549, 0.923], ["H", "2i", 0.1817, 0.4421, 0.9607], ["H", "2i", 0.3358, 0.8833, 0.9589], ["H", "2i", 0.3135, 0.6468, 0.6477], ["H", "2i", 0.356, 0.364, 0.0471], ["H", "2i", 0.3672, 0.4313, 0.5821], ["H", "2i", 0.4351, 0.0273, 0.6149], ["H", "2i", 0.4169, 0.939, 0.2098], ["H", "2i", 0.4343, 0.6923, 0.225], ["S", "2i", 0.3872, 0.4265, 0.2358]], "relaxed_in": "r²SCAN+rVV10", "starting_structure": "a measured one from the Crystallography Open Database"}, "values": {"sites": {"Fe": {"Vzz_1e21_V_per_m2": -4.77, "asymmetry": 0.71}, "C1": {"Vzz_1e21_V_per_m2": 3.01, "asymmetry": 0.11}, "C2": {"Vzz_1e21_V_per_m2": 3.06, "asymmetry": 0.07}, "C3": {"Vzz_1e21_V_per_m2": 3.33, "asymmetry": 0.09}, "C4": {"Vzz_1e21_V_per_m2": 3.22, "asymmetry": 0.11}, "C5": {"Vzz_1e21_V_per_m2": 2.88, "asymmetry": 0.22}, "C6": {"Vzz_1e21_V_per_m2": 2.11, "asymmetry": 0.71}, "C7": {"Vzz_1e21_V_per_m2": 2.82, "asymmetry": 0.12}, "C8": {"Vzz_1e21_V_per_m2": 2.73, "asymmetry": 0.14}, "C9": {"Vzz_1e21_V_per_m2": 3.28, "asymmetry": 0.63}, "C10": {"Vzz_1e21_V_per_m2": 2.51, "asymmetry": 0.28}, "C11": {"Vzz_1e21_V_per_m2": 2.8, "asymmetry": 0.2}, "C12": {"Vzz_1e21_V_per_m2": -2.1, "asymmetry": 0.22}, "C13": {"Vzz_1e21_V_per_m2": -1.73, "asymmetry": 0.11}, "C14": {"Vzz_1e21_V_per_m2": -2.63, "asymmetry": 0.15}, "C15": {"Vzz_1e21_V_per_m2": -2.24, "asymmetry": 0.31}, "C16": {"Vzz_1e21_V_per_m2": -2.4, "asymmetry": 0.37}, "O1": {"Vzz_1e21_V_per_m2": 9.19, "asymmetry": 0.1, "isotope": "17O", "quadrupole_coupling_size_MHz": 5.69, "highest_NQR_line_MHz": 1.7}, "O2": {"Vzz_1e21_V_per_m2": 9.34, "asymmetry": 0.15, "isotope": "17O", "quadrupole_coupling_size_MHz": 5.78, "highest_NQR_line_MHz": 1.73}, "O3": {"Vzz_1e21_V_per_m2": -14.4, "asymmetry": 0.39, "isotope": "17O", "quadrupole_coupling_size_MHz": 8.9, "highest_NQR_line_MHz": 2.6}, "N1": {"Vzz_1e21_V_per_m2": -1.63, "asymmetry": 0.5, "Vzz_axis": "at 14° to its shortest bond (to O)", "isotope": "14N", "quadrupole_coupling_size_MHz": 0.804, "highest_NQR_line_MHz": 0.702}, "N2": {"Vzz_1e21_V_per_m2": 1.41, "asymmetry": 1.0, "isotope": "14N", "quadrupole_coupling_size_MHz": 0.697, "highest_NQR_line_MHz": 0.696}, "N3": {"Vzz_1e21_V_per_m2": -4.04, "asymmetry": 0.73, "Vzz_axis": "at 52° to its shortest bond (to C)", "isotope": "14N", "quadrupole_coupling_size_MHz": 1.99, "highest_NQR_line_MHz": 1.86}, "N4": {"Vzz_1e21_V_per_m2": -7.1, "asymmetry": 0.32, "Vzz_axis": "at 85° to the line to its nearest atom, an H", "isotope": "14N", "quadrupole_coupling_size_MHz": 3.51, "highest_NQR_line_MHz": 2.91}, "N5": {"Vzz_1e21_V_per_m2": -3.33, "asymmetry": 0.79, "Vzz_axis": "at 90° to the line to its nearest atom, an H", "isotope": "14N", "quadrupole_coupling_size_MHz": 1.65, "highest_NQR_line_MHz": 1.56}, "H1": {"Vzz_1e21_V_per_m2": 2.87, "asymmetry": 0.06, "isotope": "2H", "quadrupole_coupling_size_MHz": 0.198, "highest_NQR_line_MHz": 0.151}, "H2": {"Vzz_1e21_V_per_m2": 2.86, "asymmetry": 0.07, "isotope": "2H", "quadrupole_coupling_size_MHz": 0.197, "highest_NQR_line_MHz": 0.151}, "H3": {"Vzz_1e21_V_per_m2": 2.91, "asymmetry": 0.07, "isotope": "2H", "quadrupole_coupling_size_MHz": 0.201, "highest_NQR_line_MHz": 0.155}, "H4": {"Vzz_1e21_V_per_m2": 2.91, "asymmetry": 0.07, "isotope": "2H", "quadrupole_coupling_size_MHz": 0.201, "highest_NQR_line_MHz": 0.154}, "H5": {"Vzz_1e21_V_per_m2": 2.87, "asymmetry": 0.05, "isotope": "2H", "quadrupole_coupling_size_MHz": 0.198, "highest_NQR_line_MHz": 0.151}, "H6": {"Vzz_1e21_V_per_m2": 2.91, "asymmetry": 0.05, "isotope": "2H", "quadrupole_coupling_size_MHz": 0.201, "highest_NQR_line_MHz": 0.153}, "H7": {"Vzz_1e21_V_per_m2": 2.85, "asymmetry": 0.1, "isotope": "2H", "quadrupole_coupling_size_MHz": 0.197, "highest_NQR_line_MHz": 0.153}, "H8": {"Vzz_1e21_V_per_m2": 2.79, "asymmetry": 0.08, "isotope": "2H", "quadrupole_coupling_size_MHz": 0.193, "highest_NQR_line_MHz": 0.148}, "H9": {"Vzz_1e21_V_per_m2": 2.89, "asymmetry": 0.06, "isotope": "2H", "quadrupole_coupling_size_MHz": 0.2, "highest_NQR_line_MHz": 0.153}, "H10": {"Vzz_1e21_V_per_m2": 3.46, "asymmetry": 0.2, "isotope": "2H", "quadrupole_coupling_size_MHz": 0.239, "highest_NQR_line_MHz": 0.192}, "H11": {"Vzz_1e21_V_per_m2": 2.98, "asymmetry": 0.09, "isotope": "2H", "quadrupole_coupling_size_MHz": 0.206, "highest_NQR_line_MHz": 0.159}, "H12": {"Vzz_1e21_V_per_m2": 2.93, "asymmetry": 0.1, "isotope": "2H", "quadrupole_coupling_size_MHz": 0.203, "highest_NQR_line_MHz": 0.157}, "H13": {"Vzz_1e21_V_per_m2": 2.66, "asymmetry": 0.17, "isotope": "2H", "quadrupole_coupling_size_MHz": 0.184, "highest_NQR_line_MHz": 0.146}, "H14": {"Vzz_1e21_V_per_m2": 2.95, "asymmetry": 0.07, "isotope": "2H", "quadrupole_coupling_size_MHz": 0.204, "highest_NQR_line_MHz": 0.157}, "S": {"Vzz_1e21_V_per_m2": 17.8, "asymmetry": 0.85, "isotope": "33S", "quadrupole_coupling_size_MHz": 29.9, "highest_NQR_line_MHz": 16.6}}}, "ground_state": {"method": "r²SCAN+rVV10", "program": "dft", "energy_above_hull_meV_per_atom": 296, "magnetic_order": "antiferromagnetic"}, "notes_on_the_results": {"notes": ["By Löwdin's projections, N3's p orbital along the axis of Vzz holds 1.50 electrons, and the two across it 1.25 each on average; N4's p orbital along the axis of Vzz holds 1.59 electrons, and the two across it 1.24 each on average; N5's p orbital along the axis of Vzz holds 1.46 electrons, and the two across it 1.26 each on average. These counts move charge from anions to cations, so they compare only between sites with like neighbours, and to about 0.03 electron. In our tests such counts followed large changes of a gradient, but not always those of about 10%.", "Where the asymmetry is near 1, Vzz's sign and axis say little.", "The remaining notes are on the crystal's structure and ground state.", "Its volume ends 8% smaller than in the measured structure from which it began. The calculation leaves out thermal and zero-point expansion."]}, "run_times": {"this_property": ["r²SCAN+rVV10 single point with electric field gradients (80 atoms, 60 k-points, spin-polarised): 11 min on 16 vCPUs (Intel Xeon).", "r²SCAN+rVV10 single point (80 atoms, 60 k-points, spin-polarised): 12 min on 16 vCPUs (Intel Xeon).", "Together these used 6.0 vCPU-hours."]}}